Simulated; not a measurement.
{"formula": "PbSb2O6", "space_group": "P-31m", "property": "orbital make-up of the electronic states", "method": {"name": "r²SCAN, with Löwdin's projections of the states", "program": "our DFT code", "known_error": "In our tests on 61 crystals, our DFT code and VASP agreed within 0.05 eV on a centre and 1 point on a share nine times in ten, but another choice of orbitals often changes a share by 10 to 60% of itself, and typically moves a centre by 0.1 eV, or by 0.3 for an early metal's d and 0.7 for a metal's p."}, "notes": ["Our DFT code projects the states on free atoms' orbitals, made orthogonal by Löwdin's method, and our own script averages over energy, so counts and shares are approximate.", "A shell's centre is the mean energy of the middle 80% of its filled states, over all its element's atoms, and its marks are the means around their 10% and 90% points. Its count includes its share of the bonds, so a formally empty shell has one too.", "What a shell has below the lowest energy that is counted, as in the 2s bands of N, O and F, is left out, so its count can be short.", "Energies are from the valence-band top, and states are counted down to −12 eV, or −17 for Pb 6s and Sb 5s. A shell may have gaps between its marks, so its centre is a mean and needn't be a level. Weight in a distant band can pull a mark far out, and the centre too.", "The shares of the highest filled and the lowest empty state are means over any states that are degenerate with them. Those within 0.3 eV can differ, since a flatter band nearby can outweigh that state.", "The rest of the states lies in shells that aren't named, such as most elements' outer s, or in no orbital, as between the atoms.", "These states are calculated without spin–orbit coupling, which would split Pb 6p and Sb 5p.", "The remaining notes are on the crystal's structure and ground state.", "The gap in r²SCAN is typically 20 to 30% too narrow, by our tests.", "With spin–orbit coupling a gap in r²SCAN is usually too narrow, so it needn't be nearer the real one than the gap without."], "structure": {"cell": {"a": 5.318, "c": 5.409}, "sites": [["Pb", "1a", 0, 0, 0], ["Sb", "2d", "1/3", "2/3", 0.5], ["O", "6k", 0.3792, 0, 0.2959]], "relaxed_in": "r²SCAN", "starting_structure": "a measured one from the Crystallography Open Database"}, "values": {"filled_shells": {"Pb 6s": {"electrons_per_atom": 1.9, "centre_eV": -5.24, "lower_mark_eV": -7.8, "upper_mark_eV": -0.6}, "Pb 6p": {"electrons_per_atom": 0.8, "centre_eV": -3.45, "lower_mark_eV": -5.7, "upper_mark_eV": -2.0}, "Sb 5s": {"electrons_per_atom": 0.7, "centre_eV": -8.56, "lower_mark_eV": -9.7, "upper_mark_eV": -6.7}, "Sb 5p": {"electrons_per_atom": 1.1, "centre_eV": -5.04, "lower_mark_eV": -6.1, "upper_mark_eV": -3.5}, "O 2p": {"electrons_per_atom": 5.0, "centre_eV": -3.02, "lower_mark_eV": -6.5, "upper_mark_eV": -1.4}}, "shares_within_0.3_eV_of_the_valence_band_top_percent": {"O 2p": 72, "Pb 6s": 24, "Pb 6p": 1, "the rest": 3}, "shares_within_0.3_eV_of_the_conduction_band_bottom_percent": {"Sb 5s": 32, "O 2p": 26, "Pb 6p": 23, "Pb 6s": 1, "the rest": 17}, "shares_of_the_highest_filled_state_percent": {"O 2p": 73, "Pb 6s": 25, "the rest": 2}, "shares_of_the_lowest_empty_state_percent": {"Sb 5s": 32, "Pb 6p": 26, "O 2p": 24, "the rest": 19}}, "ground_state": {"method": "r²SCAN", "program": "our DFT code", "energy_above_hull_meV_per_atom": 0, "magnetic_order": "none"}, "run_times": {"this_property": ["Our DFT code, r²SCAN single point with density of states (9 atoms, 180 k-points, 1,440-point k-mesh for the density of states): 8 s on 16 vCPUs (AMD EPYC)."]}}